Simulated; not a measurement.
{"reaction": "Mo(C4H6)(CO)4 → Mo(CO)4 + butadiene", "what": "Loss of C4H6 from (butadiene)tetracarbonylmolybdenum as a neutral molecule, in the gas", "ligands": {"C4H6": "butadiene", "CO": "carbonyl"}, "about": "Each species is calculated as one uncharged molecule in vacuum, in its lowest form found, whatever its form in a real solid, liquid or vapour. Molecules are chosen to fill series, and some have never been made.", "series": ["Loss of L from Mo(CO)4L as a neutral molecule, in the gas"], "method": {"program": "The DFT code, in Gaussian basis sets, with all electrons and scalar relativity (X2C).", "structures": "Shapes, conformers and spins were searched with the learned potential OrbMol-v2. The lowest few of each spin were then relaxed in PBE0-D3(BJ), which also gave the harmonic vibrations. That used x2c-TZVPPall on C and H, and the energies' basis on other atoms.", "energies": "Single points on those structures, each with a search for lower electronic states, in x2c-TZVPPall (quadruple zeta from K on) with added diffuse functions, and with no counterpoise correction. Open shells are unrestricted, and so is a singlet where that lowers it. Each species has the spin that is lowest in ωB97M-V, which is the main method. ωB97M(2) is a double hybrid. Its second-order term can fail badly for a partly filled d shell, above all in the first row.", "CCSD(T)": "On restricted Hartree–Fock orbitals, in x2c-TZVPPall, plus MP2's change on going to x2c-QZVPPall with added diffuse functions. Hf to Hg instead have cc-pwCVTZ-PP and cc-pwCVQZ-PP, with core potentials. The valence is correlated, with any shells just under it, and the rest is frozen. It isn't extrapolated to a complete basis.", "thermal_terms": "An ideal gas at 1 bar, of rigid rotors with PBE0-D3(BJ)'s unscaled harmonic vibrations. The entropy of modes under about 100 cm⁻¹ is damped by Grimme's formula. Only one conformer counts, so entropies and free energies of floppy molecules are rough. All the methods share these terms, and the spin–orbit shift.", "charges_and_bond_orders": "Intrinsic charges and spin populations come from the DFT code's own form of intrinsic atomic orbitals, and bond orders are Wiberg–Mayer indices in similar orbitals.", "spin_orbit_coupling": "Its shift is that of self-consistent two-component PBE0, in a triple-zeta basis with spin–orbit core potentials on heavy atoms. A light degenerate radical has its first-order lowering instead, and a free F, Cl or Br atom has its hydride's shift plus that lowering (an atom's from the DFT code's built-in PBE atom)."}, "check_against_measurements": "This reaction counts as unchecked, as the check had too few cases like it. On 25 measured binding enthalpies of neutral ligands (mostly CO on transition metals, and amines and ethers on group 13), ωB97M-V is off by a mean of 13 kJ/mol (12%), and misses the marks that were set beforehand.", "check_of_the_search": "Of 139 random reactions that were searched again, with 2.5 times the effort and other random starts, 0 of 263 species and 2 of 32 saddles came out over 4 kJ/mol lower. The largest fall in a barrier was 41 kJ/mol (13%). The reaction enthalpies moved by a mean of 0.1 kJ/mol (0.04%). That leaves out 1 whose repeat hadn't ended.", "products_less_reactants": {"enthalpy_at_298_K_kJ_per_mol": {"ωB97M-V": 210.8, "PBE0-D3(BJ)": 205.4, "r²SCAN-D4": 199.6, "ωB97M(2)": 231.0, "CCSD(T)": 217.3}, "agreement": "The 5 values agree on its sign. They span 31 kJ/mol, or 15% of ωB97M-V's.", "its_parts_kJ_per_mol": {"ωB97M-V electronic energy": 217.2, "spin–orbit shift": -0.1, "PBE0-D3(BJ) zero-point energy": -8.5, "heating to 298 K": 2.2}, "PBE0-D3(BJ)_entropy_at_298_K_J_per_mol_K": 189, "ωB97M-V_Gibbs_energy_at_1_bar_kJ_per_mol": {"298 K": 154, "500 K": 115, "700 K": 76}, "D3(BJ)_dispersion's_part_of_PBE0's_value_kJ_per_mol": 21.6}, "the_broken_bond_in_PBE0-D3(BJ)": {"ligand": "C4H6", "binds": "by 4 of its 4 possible donor atoms", "distances_Å": {"Mo–C": [2.304, 2.304, 2.425, 2.425]}, "sum_of_those_bonds'_orders": 1.22, "ligand's_intrinsic_charge_e": -0.14, "ligand's_Bader_charge_e": -0.23, "electronic_energy_to_part_the_unrelaxed_fragments_kJ_per_mol": 316, "their_relaxation_afterwards_kJ_per_mol": {"the rest": -25, "the ligand": -78}}, "ceilings_on_the_rate": {"method": "A rough ceiling, as no path was searched: the equilibrium constant, times the rate at which the two products would rejoin if every collision of hard spheres 5 Å across did so, and at most kT/h. A barrier to rejoining, a change of spin or the need to line up makes the real rate lower, perhaps by powers of ten. It's the forward rate alone, in the high-pressure limit, so a small molecule at a reactor's pressure can be far slower, and a surface far faster. The rates aren't checked against measurements, and an error of 10 kJ/mol changes one 8-fold at 300 °C. The methods share their entropies, whose error can be tenfold too, and isn't in the spread.", "200 °C": {"log10_of_the_rate_per_s": {"ωB97M-V": -3.5, "PBE0-D3(BJ)": -2.9, "r²SCAN-D4": -2.3, "ωB97M(2)": -5.7, "CCSD(T)": -4.2}, "spread_across_methods_in_powers_of_ten": 3.5, "in_ωB97M-V": {"set_by": "the products' parting", "ΔH_kJ_per_mol": 209, "log10_of_the_prefactor_of_exp(−ΔH/RT)_per_s": 19.5}}, "300 °C": {"log10_of_the_rate_per_s": {"ωB97M-V": 0.5, "PBE0-D3(BJ)": 1.0, "r²SCAN-D4": 1.6, "ωB97M(2)": -1.3, "CCSD(T)": -0.1}, "spread_across_methods_in_powers_of_ten": 2.9, "in_ωB97M-V": {"set_by": "the products' parting", "ΔH_kJ_per_mol": 207, "log10_of_the_prefactor_of_exp(−ΔH/RT)_per_s": 19.4}}, "400 °C": {"log10_of_the_rate_per_s": {"ωB97M-V": 3.4, "PBE0-D3(BJ)": 3.8, "r²SCAN-D4": 4.2, "ωB97M(2)": 1.8, "CCSD(T)": 2.9}, "spread_across_methods_in_powers_of_ten": 2.4, "in_ωB97M-V": {"set_by": "the products' parting", "ΔH_kJ_per_mol": 206, "log10_of_the_prefactor_of_exp(−ΔH/RT)_per_s": 19.3}}}, "species": [{"species": "Mo(C4H6)(CO)4", "name": "(butadiene)tetracarbonylmolybdenum", "formula": "C8H6MoO4", "spin": "singlet", "spins_tried": ["singlet", "triplet", "quintet"], "starts_relaxed": {"by the learned potential": 38, "by DFT, until clearly higher": 7}, "in_PBE0-D3(BJ)": {"bonds_to_the_centre": [{"ligand": "C4H6", "count": 1, "binds": "by 4 of its 4 possible donor atoms", "distances_Å": {"Mo–C": [2.304, 2.304, 2.425, 2.425]}, "sum_of_those_bonds'_orders": 1.22, "ligand's_intrinsic_charge_e": -0.14}, {"ligand": "CO", "count": 1, "distances_Å": {"Mo–C": 2.024}, "bond_order": 0.85, "relaxed_force_constant_N_per_m": 226, "ligand's_intrinsic_charge_e": -0.08}, {"ligand": "CO", "count": 1, "distances_Å": {"Mo–C": 2.048}, "bond_order": 0.75, "relaxed_force_constant_N_per_m": 206, "ligand's_intrinsic_charge_e": -0.04}, {"ligand": "CO", "count": 2, "distances_Å": {"Mo–C": 1.988}, "bond_order": 1.0, "relaxed_force_constant_N_per_m": 255, "ligand's_intrinsic_charge_e": -0.06}], "angles_degrees": {"C–Mo–C": [83, 86, 97, 163], "C–Mo–C4H6": [97, 100, 132]}, "centre's_charge_e": {"intrinsic": 0.39, "Bader": 1.3}, "dipole_moment_D": 3.67, "highest_filled_level_eV": -6.33, "orbital_gap_eV": 4.28, "zero_point_energy_kJ_per_mol": 320.4, "entropy_at_298_K_J_per_mol_K": 487, "strongest_harmonic_infrared_bands_[cm⁻¹,km/mol]": [[631, 87], [2049, 1341], [2060, 1284], [2083, 954], [2152, 575]], "atoms_Å": "Mo 0.000 0.000 0.000; C 0.427 2.375 -0.241; C -0.208 2.087 0.954; C 0.384 1.205 1.925; C 1.612 0.609 1.706; H 1.505 2.390 -0.314; H -0.105 2.928 -1.003; H -1.222 2.425 1.124; H -0.212 0.920 2.784; H 2.375 1.094 1.113; H 1.962 -0.151 2.391; C -1.826 -0.341 0.803; O -2.865 -0.617 1.187; C 1.694 -0.124 -1.145; O 2.606 -0.250 -1.814; C -0.994 -0.137 -1.716; O -1.570 -0.171 -2.704; C 0.225 -1.954 0.288; O 0.375 -3.069 0.492"}}, {"species": "Mo(CO)4", "name": "tetracarbonylmolybdenum", "formula": "C4MoO4", "spin": "singlet", "spins_tried": ["singlet", "triplet", "quintet"], "starts_relaxed": {"by the learned potential": 42, "by DFT, until clearly higher": 6}, "in_PBE0-D3(BJ)": {"bonds_to_the_centre": [{"ligand": "CO", "count": 2, "distances_Å": {"Mo–C": 1.911}, "bond_order": 1.3, "relaxed_force_constant_N_per_m": 342, "ligand's_intrinsic_charge_e": -0.05}, {"ligand": "CO", "count": 2, "distances_Å": {"Mo–C": 2.038}, "bond_order": 0.85, "relaxed_force_constant_N_per_m": 198, "ligand's_intrinsic_charge_e": -0.07}], "angles_degrees": {"C–Mo–C": [86, 87, 173]}, "centre's_charge_e": {"intrinsic": 0.25, "Bader": 1.18}, "dipole_moment_D": 4.45, "highest_filled_level_eV": -6.75, "orbital_gap_eV": 3.9, "zero_point_energy_kJ_per_mol": 87.9, "entropy_at_298_K_J_per_mol_K": 400, "strongest_harmonic_infrared_bands_[cm⁻¹,km/mol]": [[391, 79], [2010, 1259], [2045, 637], [2064, 2414], [2163, 51]], "atoms_Å": "Mo 0.000 0.000 0.000; C 0.485 1.408 -1.197; O 0.784 2.239 -1.933; C 1.917 0.045 0.688; O 3.025 0.082 0.955; C 0.604 -1.202 -1.356; O 0.975 -1.909 -2.184; C -1.821 -0.027 -0.914; O -2.778 -0.035 -1.533"}}, {"species": "butadiene", "name": "1,3-butadiene", "formula": "C4H6", "smiles": "C=CC=C", "spin": "singlet"}], "run_times": ["search over shapes, conformers and spins, with the learned potential OrbMol-v2, 3 runs (9 to 19 atoms): 28 to 140 s each on 4 vCPUs (AMD EPYC).", "PBE0-D3(BJ) relaxations and vibrations, in the DFT code (19 atoms): 1,404 s on 8 vCPUs (AMD EPYC).", "single points in four functionals, with PBE0's charges and bond orders, in the DFT code (19 atoms): 237 s on 8 vCPUs (AMD EPYC).", "PBE0-D3(BJ) relaxations and vibrations, in the DFT code, 2 runs (9 to 10 atoms): 17 to 913 s each on 4 vCPUs (AMD EPYC).", "single points in four functionals, with PBE0's charges and bond orders, in the DFT code, 2 runs (9 to 10 atoms): 33 to 248 s each on 4 vCPUs (AMD EPYC).", "PBE0 single points without and with spin–orbit coupling, in the DFT code (19 atoms): 28 s on 8 vCPUs (Intel Xeon).", "CCSD(T) in a triple-zeta basis, and MP2 in a quadruple-zeta one, in the DFT code (19 atoms): 32 s on one H200.", "PBE0 single points without and with spin–orbit coupling, in the DFT code, 2 runs (9 to 10 atoms): 4 to 11 s each on 4 vCPUs (AMD EPYC).", "CCSD(T) in a triple-zeta basis, and MP2 in a quadruple-zeta one, in the DFT code (9 atoms): 107 s on 16 vCPUs (AMD EPYC).", "CCSD(T) in a triple-zeta basis, and MP2 in a quadruple-zeta one, in the DFT code (10 atoms): 13 s on 8 vCPUs (AMD EPYC).", "PBE0-D3(BJ) single points of the two unrelaxed fragments, in the DFT code (9 atoms): 17 s on 8 vCPUs (AMD EPYC)."]}